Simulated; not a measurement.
{"formula": "Cs2TiO(P2O7)", "space_group": "P2_12_12_1", "property": "band gap", "method": {"name": "HSE06, without phonons or spin–orbit coupling, but for the values that name the coupling", "program": "dft"}, "structure": {"cell": {"a": 7.249, "b": 9.374, "c": 13.756}, "sites": [["Cs", "4a", 0.2252, 0.113, 0.4167], ["Cs", "4a", 0.2309, 0.6574, 0.5989], ["Ti", "4a", 0.2479, 0.7526, 0.1991], ["P", "4a", 0.0192, 0.5284, 0.3436], ["P", "4a", 0.0798, 0.4967, 0.8386], ["O", "4a", 0.0267, 0.4219, 0.9297], ["O", "4a", 0.0262, 0.1335, 0.6844], ["O", "4a", 0.0449, 0.0581, 0.0558], ["O", "4a", 0.0601, 0.6648, 0.2852], ["O", "4a", 0.0833, 0.4012, 0.7476], ["O", "4a", 0.1078, 0.9326, 0.2175], ["O", "4a", 0.1919, 0.6954, 0.0897], ["O", "4a", 0.2113, 0.4404, 0.3467]], "relaxed_in": "r²SCAN", "starting_structure": "a measured one from the Crystallography Open Database"}, "values": {"band_gap_eV": 5.56, "gap_type": "direct", "valence_top_at": "Γ", "conduction_bottom_at": "Γ", "least_direct_gap_eV": 5.56, "band_gap_with_spin_orbit_eV": 5.56}, "ground_state": {"method": "r²SCAN", "program": "dft", "energy_above_hull_meV_per_atom": 5, "band_gap_eV": 4.07, "magnetic_order": "none"}, "notes_on_the_results": {"notes": ["Spin–orbit coupling doesn't change the gap in r²SCAN on this structure, and so is taken not to change HSE06's."], "on_the_method": {"known_error": "In our tests on 35 oxides of early transition metals to which it gave over 4 eV, HSE06's gap was always wider than the measured one, mostly an edge of absorption, by 1.0 eV on average."}}, "run_times": {"this_property": ["HSE06 single point with band energies (52 atoms, 8 k-points, bands at 4 k-points): 60 s on 32 vCPUs (Intel Xeon).", "r²SCAN+SOC single point with band energies (52 atoms, 12 k-points, with a search for the band edges over many further k-points): 5.4 min on 16 vCPUs (AMD EPYC).", "Together these used 2.0 vCPU-hours.", "Of these, the runs added for a study of the band edges with spin–orbit coupling (methods run: r²SCAN+SOC) used 87 vCPU-minutes.", "A calculation may also rest on runs that weren't added for it."]}}